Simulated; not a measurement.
{"formula": "BiMn4Se8", "space_group": "R-3m", "property": "electric field gradients and quadrupole couplings", "method": {"name": "r²SCAN+rVV10", "program": "dft", "known_error": "In our tests on 74 crystals, none a known magnet or with a U, 83 quadrupole couplings lay typically 10% from the measured ones, but small ones can be far off, and in four salts with nearly degenerate d orbitals Fe's Mössbauer splittings were mostly 1.6 to 3 times too large."}, "notes": ["The gradients are for atoms at rest. Vzz is the tensor's principal value of largest size. A coupling is the size of eQVzz/h, for the isotope's tabulated quadrupole moment Q (Stone, IAEA, INDC(NDS)-0833, 2021, and for Bi arXiv:2503.19488). A site's number counts its element's sites in the structure's order. The gradients are calculated with harder PAW data than usual, which can change the gradients at elements other than Bi by about a tenth.", "Spin–orbit coupling is left out, which can move the gradients at and beside Bi. In our tests it moved some heavy elements' by next to nothing, and Bi's in Bi₂Se₃ by over half.", "The gradients are those of the magnetic state, whose order, uneven filling of the orbitals or slight distortion can give a site a gradient or an asymmetry that the structure's symmetry forbids. Where it makes a site's atoms differ, the largest is given. An NQR line leaves out the hyperfine field of that order, which would split it.", "The remaining notes are on the crystal's structure and ground state.", "Without a U, r²SCAN+rVV10 can turn an insulating sulfide or selenide with moments into a metal, as r²SCAN did GaV₄S₈ in our tests, though most such metals had no gap in HSE06 either.", "r²SCAN+rVV10 can give a metal moments that are too large, or that the real one lacks, and can choose the wrong order."], "caution": "Some of these results are doubtful; see the notes after them.", "structure": {"cell": {"a": 7.352, "c": 20.124}, "sites": [["Bi", "3a", 0, 0, 0], ["Mn", "3b", 0, 0, 0.5], ["Mn", "9d", 0.5, 0, 0.5], ["Se", "6c", 0, 0, 0.2346], ["Se", "18h", 0.1682, 0.8318, 0.0952]], "relaxed_in": "r²SCAN+rVV10", "starting_structure": "a calculated one from the Alexandria database"}, "values": {"sites": {"Bi": {"Vzz_1e21_V_per_m2": -2.78, "asymmetry": 0.0, "Vzz_axis": "along c", "isotope": "209Bi", "quadrupole_coupling_size_MHz": 28.3, "highest_NQR_line_MHz": 4.72}, "Mn1": {"Vzz_1e21_V_per_m2": -0.55, "asymmetry": 0.0, "isotope": "55Mn", "quadrupole_coupling_size_MHz": 4.38, "highest_NQR_line_MHz": 1.31}, "Mn2": {"Vzz_1e21_V_per_m2": null}, "Se1": {"Vzz_1e21_V_per_m2": -3.32, "asymmetry": 0.0}, "Se2": {"Vzz_1e21_V_per_m2": 6.77, "asymmetry": 0.0}}}, "ground_state": {"method": "r²SCAN+rVV10", "program": "dft", "energy_above_hull_meV_per_atom": 66, "magnetic_order": "ferromagnetic"}, "notes_on_the_results": {"notes": ["In 10²¹ V/m², Vzz comes out as +0.23 (asymmetry 0.08) at Mn2. That isn't given as a value, since it changes much with the k-points.", "At Bi, a coarser mesh of k-points changes the gradient by 7%.", "By Löwdin's projections, Bi's p orbital along the axis of Vzz holds 0.76 electrons, and the two across it 0.76 each on average. These counts move charge from anions to cations, so they compare only between sites with like neighbours, and to about 0.03 electron. In our tests an imbalance of under 0.2 electron followed the gradient poorly.", "At Mn1, Se1 and Se2, a coarser mesh of k-points may change the gradient by up to a quarter, or by 0.04 × 10²¹ V/m² where it is small.", "The remaining notes are on the crystal's structure and ground state.", "The Mn ions lie on a symmetry axis and, by a rough count from the net moment, may have their d level partly filled, and no run started from a Jahn–Teller distortion that alternates from ion to ion. So r²SCAN+rVV10 could have missed a gap that needs such a distortion, or an order of the orbitals or charges."]}, "run_times": {"this_property": ["r²SCAN+rVV10 single point with electric field gradients, 2 runs (13 atoms, spin-polarised, 800 eV cutoff): 1.9 min (7×7×7 k-mesh) and 4.1 min (9×9×9 k-mesh) on 16 vCPUs (Intel Xeon).", "r²SCAN+rVV10 single point (13 atoms, 400 k-points, spin-polarised): 40 s on 16 vCPUs (AMD EPYC).", "Together these used 1.8 vCPU-hours."]}}